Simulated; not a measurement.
{"formula": "Co2Mn3S8", "space_group": "C2/m", "property": "refractive index and optical absorption", "method": {"name": "r²SCAN by independent particles, moved to HSE06's gap, without excitons, local fields, phonons or spin–orbit coupling", "program": "dft", "known_error": "We have no test on magnets, and in our tests on 54 other crystals with direct gaps over 1.2 eV, it missed the refractive index measured below the gap by 3% on average."}, "notes": ["In a magnet one shift for all transitions is crude, and those within an ion's own shell, which colour many such crystals, are missing.", "The onsets share the error of HSE06's gap. In our tests on 44 magnetic insulators of 3d metals, HSE06 missed the measured gap, mostly an edge of absorption, by 0.7 eV on average, and was usually too wide.", "The remaining notes are on the crystal's structure and ground state.", "r²SCAN can choose the wrong magnetic order, or give one to a crystal that really has none."], "caution": "Some of these results are doubtful; see the notes after them.", "values": {"refractive_index_at_long_wavelengths": 3.73, "electronic_permittivity": 13.9, "refractive_index_at_589_nm": 3.9, "refractive_index_at_589_nm_by_polarisation": {"along b": 3.8, "at 42° from c": 3.58, "at 23° from a": 4.3}, "birefringence_at_long_wavelengths": 0.749, "birefringence_at_589_nm": 0.723, "abbe_number": null, "onset_of_direct_absorption_at_1_per_μm_eV": 1.32, "onset_above_band_gap_eV": 0.2, "onset_of_direct_absorption_at_10_per_μm_eV": 1.48, "direct_absorption_at_589_nm_per_μm": 41, "efficiency_of_an_ideal_solar_cell_0.5_μm_thick_by_direct_absorption_percent": 27.4}, "structure": {"cell": {"a": 11.63, "b": 6.73, "c": 6.217, "beta": 109.22}, "sites": [["Co", "4i", 0.2515, 0, 0.5117], ["Mn", "2a", 0, 0, 0], ["Mn", "4h", 0, 0.252, 0.5], ["S", "4i", 0.122, 0, 0.7261], ["S", "4i", 0.3738, 0, 0.2899], ["S", "8j", 0.1334, 0.241, 0.2902]], "relaxed_in": "r²SCAN", "starting_structure": "a calculated one from the Alexandria database"}, "ground_state": {"method": "r²SCAN", "program": "dft", "energy_above_hull_meV_per_atom": 56, "magnetic_order": "antiferromagnetic"}, "notes_on_the_results": {"notes": ["Every transition is moved up by 0.40 eV, which makes the least direct gap 1.22 eV, as in HSE06. The band gap in HSE06 is 1.12 eV, and without phonons nothing is absorbed between the two.", "The transition across r²SCAN's least direct gap is weak: its Kane energy 2|p|²/m is 0.03 eV, as a mean over polarisations. The first transition at that point whose mean Kane energy is 1 eV or more lies 2.10 eV higher.", "Some polarisation reaches 1 per μm at 1.28 eV, and at 1.41 eV all of them do, a spread of 0.14 eV. The first polarisation lies nearly perpendicular to the bc plane and the last at 9° from c, 88° apart.", "Up to 8 eV, the mean ε₂, smoothed by 0.1 eV, has a peak of 18 at 1.9 eV.", "Light of 589 nm lies above the direct gap, so the index there is the real part of a complex one, which we haven't tested and which can change fast with the wavelength. The mean index doesn't rise from 656 nm to 486, where it is 4.46 and 3.31, so it has no Abbe number.", "Sunlight (AM1.5G) offers 43.9 mA/cm² above the band gap of 1.12 eV, of which a film 500 nm thick on a mirror, with no reflection at its front, absorbs 36.3 by direct transitions. With only the radiative loss of a perfect absorber with that gap, a film's efficiency would be 27.4%.", "If this gap lies between the filled and the empty d levels of Co, HSE06 may overstate it, since in pyrite it sets such levels over 1 eV farther apart than GW does (Zhang and Jiang, 2021, Front. Chem. 9, 747972). The onsets would then be too high, and the index too low.", "The remaining notes are on the crystal's structure and ground state.", "Without a U, the gap in r²SCAN of a compound with moments on an open d shell can be several times too narrow."]}, "run_times": {"this_property": ["HSE06 single point with band energies (26 atoms, 16 k-points, bands at 8 k-points, spin-polarised): 67 s on 16 vCPUs (AMD EPYC).", "r²SCAN single point with independent-particle optics (26 atoms, 90 k-points, 45-point k-mesh for the optics, 269 bands, k·p interpolation between the k-points, spin-polarised): 2.5 min on 16 vCPUs (AMD EPYC).", "r²SCAN single point with independent-particle optics (26 atoms, 90 k-points, 1 k-point for the optics, 86 empty bands, spin-polarised): 70 s on 16 vCPUs (AMD EPYC).", "Together these used 77 vCPU-minutes."]}}